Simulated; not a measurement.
{"formula": "Ag2PdP2O7", "space_group": "C2/c", "property": "surface energy and band edges", "of": {"face": "(1 0 0)", "termination": "Ag, with O at 0.90 Å beneath it as cut"}, "method": {"name": "r²SCAN on a slab", "program": "dft"}, "notes": ["The cut parts a slightly buckled plane of atoms, and a face that ends in the whole plane can have very different values.", "The slab is bare and stoichiometric. A learned potential (PET-OMat) chose its cut and starting positions, from which r²SCAN relaxed it.", "The remaining notes are on the crystal's structure and ground state.", "r²SCAN puts Cu's and Ag's filled d levels too high, so such a compound's gap is typically 0.8 to 1.5 eV too narrow, and can close."], "caution": "Some of these results are doubtful; see the notes after them.", "structure": {"cell": {"a": 16.272, "b": 5.554, "c": 8.56, "beta": 120.67}, "sites": [["Ag", "8f", 0.2435, 0.2056, 0.291], ["Pd", "4a", 0, 0, 0], ["P", "8f", 0.1023, 0.3429, 0.849], ["O", "4e", 0, 0.5245, 0.25], ["O", "8f", 0.1061, 0.1908, 0.003], ["O", "8f", 0.1068, 0.1918, 0.7028], ["O", "8f", 0.1792, 0.4692, 0.424]], "relaxed_in": "r²SCAN", "starting_structure": "a measured one from the Crystallography Open Database", "slab": {"atoms": 48, "thickness_A": 14.0, "surface_cell": {"a": 5.55, "b": 8.56, "gamma": 90.0}}}, "values": {"surface_energy_J_per_m2": null, "ionisation_energy_eV": null, "electron_affinity_eV": null}, "ground_state": {"method": "r²SCAN", "program": "dft", "energy_above_hull_meV_per_atom": 0, "magnetic_order": "none"}, "notes_on_the_results": {"notes": ["More than 3.5 Å below the face, neighbouring atoms move 0.7 Å against each other as the slab relaxes, so it may no longer be a piece of this crystal. So its figures are unreliable, and none is given as a value.", "The cut breaks 16.8 Ag–O (2.31 to 2.48 Å) bonds per nm², besides 8.4 Ag–O (3.01 Å) contacts, for the two new faces together."], "on_the_method": {"known_error": "None applies, since it gives no value."}}, "run_times": {"this_property": ["The learned potential PET-OMat, first guess at the structure, which DFT may not use (24 atoms): 8 s on 4 vCPUs (AMD EPYC).", "The learned potential PET-OMat, screening and relaxations of candidate slabs, 3 runs (at most 128 atoms): from 3.1 min (1 face) to 15 min (15 faces) on 16 vCPUs (AMD EPYC), summing to 23 min.", "r²SCAN relaxation in a fixed cell, 5 runs (cell with vacuum): from 31 s (48 atoms, 4 k-points, 6 steps) to 2.4 min (144 atoms, 4 k-points, 7 steps) on 16 vCPUs (Intel Xeon), summing to 5.7 min.", "r²SCAN single point, 8 runs: from 11 s (48 atoms, 4 k-points, cell with vacuum) to 89 s (144 atoms, 6 k-points, cell with vacuum) on 16 vCPUs, summing to 5.4 min.", "r²SCAN single point, 2 runs (24 atoms): 24 s (48 k-points) and 29 s (45 k-points) on 4 vCPUs (Intel Xeon).", "r²SCAN single point with band energies, 2 runs (cell with vacuum): 1.7 min (72 atoms, 9 k-points, bands at 20 k-points) and 2.4 min (144 atoms, 6 k-points, bands at 17 k-points) on 16 vCPUs.", "r²SCAN single point with band energies, 2 runs (24 atoms, bands at 1 k-point): 19 s (30 k-points) and 20 s (36 k-points) on 4 vCPUs (Intel Xeon).", "HSE06 single point with band energies (24 atoms, 36 k-points, bands at 3 k-points): 38 s on 16 vCPUs (AMD EPYC).", "HSE06 single point, 2 runs (4 k-points, cell with vacuum): 87 s (48 atoms) and 1.8 min (96 atoms) on 16 vCPUs.", "Together these used 11 vCPU-hours.", "These runs were for 3 cuts of its faces together."]}}